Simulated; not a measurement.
{"formula": "CsCu2I3", "space_group": "Cmcm", "property": "relaxed structure and ground state", "method": {"name": "optB88-vdW", "program": "VASP 6.6.1", "in_general": "The crystal is relaxed with density functional theory in VASP, a plane-wave PAW code, using optB88-vdW, a nonlocal van der Waals functional, with spin. DFT starts from a learned potential's guess (PET-MAD or PET-OMat) where that lies near the starting structure, and from the starting structure too where the guess goes far. A few collinear magnetic orders are tried wherever a moment survives, and the relaxation keeps the starting symmetry unless such an order lowers it. All this is at 0 K, for perfectly ordered crystals, without zero-point energy, spin–orbit coupling or a Hubbard U. VASP gives the energies, forces and stresses, and our own optimiser moves the atoms and the cell, with the stress corrected for the finite cutoff.", "caveats": ["Spin–orbit coupling, which is left out, may narrow this gap. In our tests on 207 iodides, pooled over methods from PBE and r²SCAN to hybrids and G₀W₀, it took 0.2 eV off the gap in the median, and up to 0.5."]}, "structure": {"cell": {"a": 9.999, "b": 13.168, "c": 6.351}, "sites": [["Cs", "4c", 0, 0.1615, 0.25], ["Cu", "8e", 0.3681, 0, 0], ["I", "4c", 0, 0.6304, 0.25], ["I", "8g", 0.2202, 0.8838, 0.25]], "relaxed_in": "optB88-vdW", "starting_structure": "a measured one from the Crystallography Open Database", "before_relaxation": {"space_group": "Cmcm", "cell": {"a": 10.548, "b": 13.172, "c": 6.097}, "sites": [["Cs", "4c", 0, 0.1722, 0.25], ["Cu", "8e", 0.351, 0, 0], ["I", "4c", 0, 0.6204, 0.25], ["I", "8g", 0.217, 0.881, 0.25]]}}, "values": {"volume_Å3_per_atom": 34.84, "density_g_per_cm3": 5.09, "formation_energy_eV_per_atom": -0.663, "band_gap_eV": 1.81, "least_direct_gap_eV": 1.81, "magnetic_order": "none"}, "measured": ["Measured at an unlisted temperature: a = 10.548 Å, b = 13.172 Å and c = 6.097 Å (Jiang et al., RSC Advances, 2023; COD 7246302). The relaxed volume is 1.3% smaller. In the measured cell, the relaxed fractional coordinates put every atom within 0.18 Å of its measured place."], "notes_on_the_results": {"notes": ["Relaxed CsCu₂I₃: space group Cmcm, 12 atoms in the primitive cell, 34.84 Å³ per atom, 5.09 g/cm³", "Neighbours: Cs has 10 I at 3.91 to 4.27 Å [2 more I at 5.02 Å]. Cu has 3 Cu (1 at 2.64 and 2 at 3.18 Å) and 4 I (2 at 2.66 and 2 at 2.68 Å) [CuI₄ tetrahedron, angles 105 to 121°]. I1 has 4 Cu at 2.68 Å and 2 Cs at 4.19 Å. I2 has 2 Cu at 2.66 Å (73° apart) and 4 Cs (2 at 3.91, 1 at 4.05 and 1 at 4.27 Å).", "DFT ends in this structure both from the starting structure and from a learned potential's guess.", "Formation energy: −0.663 eV per atom, from bcc Cs (space group Im-3m), fcc Cu (space group Fm-3m) and solid I₂ (space group Cmce).", "Magnetism: no moments survive from a start with parallel spins.", "Band gap (optB88-vdW): 1.81 eV, direct, at Γ. Spin–orbit coupling, which is left out, may narrow this gap. In our tests on 207 iodides, pooled over methods from PBE and r²SCAN to hybrids and G₀W₀, it took 0.2 eV off the gap in the median, and up to 0.5."]}, "run_times": {"this_calculation": ["VASP, optB88-vdW single point, 3 runs (12 atoms): from 73 s (16 k-points, spin-polarised, light settings) to 1.7 min (54 k-points) on 16 vCPUs, summing to 4.1 min.", "The learned potential PET-OMat, finite-difference Hessian to precondition DFT's relaxation, 2 runs (12 atoms): 9 s each on 4 vCPUs (Intel Xeon).", "VASP, optB88-vdW relaxation, 2 runs (12 atoms): 3.2 min (16 k-points, 5 steps) and 6.2 min (8 k-points, 8 steps) on 16 vCPUs.", "VASP, optB88-vdW single point with band energies (12 atoms, 24 k-points, bands at 75 k-points): 3.3 min on 16 vCPUs (AMD EPYC).", "Together these used 4.5 vCPU-hours."]}}